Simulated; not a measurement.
{"formula": "CoPdO2", "space_group": "R-3m", "property": "relaxed structure and ground state", "method": {"name": "revPBE+D3", "program": "dft", "in_general": "The crystal is relaxed with density functional theory in a plane-wave PAW code, using revPBE+D3, with spin. That is revPBE, a GGA functional, with the D3(BJ) correction for dispersion forces. DFT starts from a learned potential's guess (PET-MAD or PET-OMat) where that lies near the starting structure, and from the starting structure too where the guess goes far. A few collinear magnetic orders are tried wherever a moment survives, and the relaxation keeps the starting symmetry unless such an order lowers it. All this is at 0 K, for perfectly ordered crystals, without zero-point energy, spin–orbit coupling or a Hubbard U."}, "values": {"volume_Å3_per_atom": 10.28, "density_g_per_cm3": 7.97, "formation_energy_eV_per_atom": -0.742, "band_gap_eV": 0.0, "magnetic_order": "none"}, "structure": {"cell": {"a": 2.829, "c": 17.809}, "sites": [["Co", "3a", 0, 0, 0], ["Pd", "3b", 0, 0, 0.5], ["O", "6c", 0, 0, 0.3877]], "relaxed_in": "revPBE+D3", "starting_structure": "a calculated one from the Materials Project", "before_relaxation": {"space_group": "R-3m", "cell": {"a": 2.863, "c": 17.873}, "sites": [["Co", "3a", 0, 0, 0], ["Pd", "3b", 0, 0, 0.5], ["O", "6c", 0, 0, 0.3875]]}}, "notes_on_the_results": {"notes": ["Relaxed CoPdO₂: space group R-3m, 4 atoms in the primitive cell, 10.28 Å³ per atom, 7.97 g/cm³", "Neighbours: Co has 6 O at 1.90 Å [CoO₆ octahedron, angles 84 to 96°]. Pd has 2 O at 2.00 Å (180° apart) and 6 Pd at 2.83 Å. O has 3 Co at 1.90 Å and 1 Pd at 2.00 Å. The shortest Co–Co distance is 2.83 Å and Co–Pd 3.39 Å.", "Formation energy: −0.742 eV per atom, from ferromagnetic hcp Co (space group P6_3/mmc), fcc Pd (space group Fm-3m) and O₂ molecules.", "Magnetism: no moments. No lower state came from starting with parallel or opposed spins. The first, coarse run had moments, which died in the relaxation.", "Band gap (revPBE+D3): none, so it is a metal. The density of states at the Fermi level, averaged over about 0.1 eV, is 0.16 per eV per atom."]}, "run_times": {"this_calculation": ["revPBE+D3 single point, 20 runs: from 5 s (4 atoms, 256 k-points, spin-polarised) to 13 s (8 atoms, 200 k-points, spin-polarised, light settings) on 4 vCPUs, summing to 2.7 min.", "revPBE+D3 relaxation, 2 runs (4 atoms, 1,323 k-points, spin-polarised, 6 steps): 14 to 15 s each on 4 vCPUs.", "revPBE+D3 relaxation (4 atoms, 5,776 k-points, 4 steps): 9 s on 16 vCPUs (Intel Xeon).", "revPBE+D3 single point with band energies (4 atoms, 1,323 k-points, bands at 582 k-points): 13 s on 4 vCPUs (Intel Xeon).", "s-dftd3, D3 dispersion energies at several volumes (4 atoms): 1 s on 4 vCPUs (AMD EPYC).", "Together these used 16 vCPU-minutes."]}}